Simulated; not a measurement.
{"formula": "CaFeO3", "space_group": "Pnma", "property": "plasma frequency and Fermi velocity", "method": {"name": "r²SCAN+U (U = 2.5 eV on Fe)", "program": "The DFT code and BoltzTraP2 26.3.1", "known_error": "In our tests on 28 metals, its plasma frequencies missed the measured ones by 13% in the median and were mostly too high, most of all in the magnets Fe and FeSn, at 1.7 and 2.6 times the measured."}, "notes": ["BoltzTraP2 interpolated the bands from 7680 irreducible k-points. The sums over the Fermi surface are at 300 K, without spin–orbit coupling. The plasma frequency is Drude's, unscreened. All electrons are taken to have one mean free path λ, which isn't calculated. Correlations that make electrons heavier are left out.", "These figures depend on the U, and this method can leave a real Mott insulator metallic.", "These are the figures of the magnetic order that is given, and can change much with that order.", "The remaining notes are on the crystal's structure and ground state.", "The measured crystal that matches it was made under high pressure, and may be only metastable at normal pressure.", "r²SCAN+U can choose the wrong magnetic order, or give one to a crystal that really has none."], "caution": "The crystal's structure or ground state is in some doubt; see the notes after the results.", "structure": {"cell": {"a": 5.363, "b": 7.522, "c": 5.313}, "sites": [["Ca", "4c", 0.0399, 0.25, 0.4922], ["Fe", "4a", 0, 0, 0], ["O", "4c", 0.4864, 0.25, 0.5696], ["O", "8d", 0.2129, 0.5365, 0.7128]], "relaxed_in": "r²SCAN+U (U = 2.5 eV on Fe)", "starting_structure": "a measured one from the Crystallography Open Database"}, "values": {"plasma_frequency_eV": 2.79, "rms_fermi_velocity_1e5_m_per_s": 5.26, "resistivity_times_mean_free_path_1e-16_ohm_m2": 35.7, "lowest_plasma_frequency_eV": 2.76, "highest_plasma_frequency_eV": 2.83, "resistivity_times_mean_free_path_along_best_axis_1e-16_ohm_m2": 34.6, "resistivity_times_mean_free_path_along_worst_axis_1e-16_ohm_m2": 36.6, "spin_polarisation_of_current_percent": 100}, "ground_state": {"method": "r²SCAN+U", "program": "dft", "energy_above_hull_meV_per_atom": 0, "magnetic_order": "ferromagnetic"}, "notes_on_the_results": {"notes": ["The plasma frequency is 2.83 eV along b, 2.79 along a and 2.76 along c, with a root mean square of 2.79.", "The resistivity times λ is 34.6 × 10⁻¹⁶ Ω m² along b, 35.9 along a and 36.6 along c, with a harmonic mean of 35.7.", "The mean plasma frequency is 2.79 eV for the majority spin and 0.00 eV for the minority spin, which add in squares. In these sums the two spins have 0.12 and 0.00 states per eV and atom. With one relaxation time, the current's spin polarisation is 100%, in favour of the majority spin.", "The remaining notes are on the crystal's structure and ground state.", "The crystal comes out as a metal with its U, which suits insulators: a U favours moments, and an order of charges or orbitals that would open a gap can be missed."]}, "run_times": {"this_property": ["r²SCAN+U single point with band energies, 34 runs (20 atoms, 400 k-points, spin-polarised): from 28 s (bands at 72 k-points) to 69 s (bands at 451 k-points) on 16 vCPUs (AMD EPYC), summing to 32 min.", "BoltzTraP2, band interpolation and Boltzmann transport, 5 runs (20 atoms, 8 bands): from 4 s (72 irreducible k-points) to 33 s (2,817 irreducible k-points) on 4 vCPUs (AMD EPYC), summing to 53 s.", "BoltzTraP2, band interpolation and Boltzmann transport (20 atoms, 8 bands, 7,680 irreducible k-points): 3.6 min on 32 vCPUs (Intel Xeon).", "Together these used 10 vCPU-hours."]}}